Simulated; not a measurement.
{"formula": "WP4O12", "space_group": "C2/c", "property": "band gap and magnetic moments under pressure", "method": {"name": "r²SCAN+U (U = 3 eV on W), from cells of slightly less and more volume with the shape and atoms relaxed, at 0 K", "program": "dft", "known_error": "In our tests of r²SCAN on nine mostly stiff crystals without moments, the gap's dE/d ln V was on average 1.0 eV from the measured one and its dE/dP 7 meV per GPa, though a soft crystal's error per GPa can be many times that, and those tests say nothing of a magnet's slopes."}, "notes": ["The slopes leave out spin–orbit coupling, which can change them.", "The remaining notes are on the crystal's structure and ground state.", "The gap in r²SCAN+U may be too narrow, but a U on Mo or W can also open a gap in a crystal that is really a metal.", "The magnetic orders were compared without spin–orbit coupling, which is strong on W, and can change which is lowest.", "r²SCAN+U can choose the wrong magnetic order, or give one to a crystal that really has none."], "values": {"gap_slope_with_pressure_meV_per_GPa": 43.3, "gap_slope_with_log_volume_eV": -1.74, "least_direct_gap_slope_with_log_volume_eV": -1.73, "log_moment_slope_with_log_volume": -0.05, "hydrostatic_bulk_modulus_GPa": 40.1}, "structure": {"cell": {"a": 14.895, "b": 7.362, "c": 9.437, "beta": 116.02}, "sites": [["W", "4e", 0, 0.1697, 0.25], ["P", "8f", 0.1253, 0.1505, 0.6582], ["P", "8f", 0.1651, 0.4573, 0.2103], ["O", "8f", 0.0483, 0.1739, 0.4927], ["O", "8f", 0.0976, 0.0274, 0.7608], ["O", "8f", 0.1007, 0.3539, 0.2705], ["O", "8f", 0.1523, 0.3354, 0.7497], ["O", "8f", 0.1563, 0.4263, 0.0526], ["O", "8f", 0.2234, 0.0793, 0.6525]], "relaxed_in": "r²SCAN+U (U = 3 eV on W)", "starting_structure": "a calculated one from the Alexandria database"}, "ground_state": {"method": "r²SCAN+U", "program": "dft", "energy_above_hull_meV_per_atom": 10, "band_gap_eV": 2.34, "band_gap_with_spin_orbit_eV": 2.23, "magnetic_order": "antiferromagnetic"}, "notes_on_the_results": {"notes": ["With 2% less and more volume (steps of 0.02 in ln V), and the shape and atoms relaxed, in the same magnetic order, the pressure changes by +0.80 and −0.81 GPa, which is a bulk modulus of 40.1 GPa. Each 1% of volume changes a by 0.18%, b by 0.08% and c by 0.54%, and the angles too.", "The r²SCAN+U gap changes by +32 meV when squeezed and by −37 meV when stretched, so dE/d ln V is −1.74 eV and dE/dP is 43.3 meV per GPa.", "The gap stays direct, so the least direct gap has nearly the same slope.", "The integral of the spin density's size, which is 0.12 μB per atom, changes by +0.10% when squeezed and by −0.10% when stretched, so d ln m/d ln V is −0.05."]}, "run_times": {"this_property": ["r²SCAN+U relaxation in a fixed cell, 9 runs (34 atoms, 100 k-points, spin-polarised): from 2.0 min (5 steps) to 3.9 min (8 steps) on 16 vCPUs (AMD EPYC), summing to 27 min.", "r²SCAN+U single point with band energies, 3 runs (34 atoms, 100 k-points, spin-polarised): from 73 s (bands at 51 k-points) to 1.7 min (bands at 50 k-points) on 16 vCPUs (AMD EPYC), summing to 4.2 min.", "Together these used 8.4 vCPU-hours."]}}